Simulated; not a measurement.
{"formula": "Ag3Sc3TiS8", "space_group": "R-3m", "property": "band gap", "method": {"name": "HSE06, without phonons or spin–orbit coupling, but for the values that name the coupling", "program": "dft", "known_error": "In our tests on nine compounds of Cu with an early transition metal, HSE06 was usually too wide, by 0.3 eV on average, and in two such oxides of Ag it was within 0.25."}, "notes": ["Coordinates of k are in the reciprocal axes of the conventional cell."], "structure": {"cell": {"a": 7.387, "c": 19.266}, "sites": [["Ag", "9d", 0.5, 0, 0.5], ["Sc", "9e", 0.5, 0, 0], ["Ti", "3a", 0, 0, 0], ["S", "6c", 0, 0, 0.258], ["S", "18h", 0.1595, 0.8405, 0.0722]], "relaxed_in": "r²SCAN", "starting_structure": "a calculated one from the Alexandria database"}, "values": {"band_gap_eV": 1.64, "gap_type": "indirect, but nearly direct", "valence_top_at": "zone-boundary point k = (0, 0, 1.5)", "conduction_bottom_at": "Γ", "least_direct_gap_eV": 1.67, "least_direct_gap_at": "zone-boundary point k = (0, 0, 1.5)", "band_gap_with_spin_orbit_eV": 1.62}, "ground_state": {"method": "r²SCAN", "program": "dft", "energy_above_hull_meV_per_atom": 42, "band_gap_eV": 0.92, "magnetic_order": "none"}, "notes_on_the_results": {"notes": ["The gap with spin–orbit coupling is HSE06's, less the 0.02 eV that the coupling takes from the gap in r²SCAN on this structure."]}, "run_times": {"this_property": ["HSE06 single point with band energies (15 atoms, 4×4×4 k-mesh, bands at 1 k-point): 48 s on 16 vCPUs (AMD EPYC).", "r²SCAN+SOC single point with band energies (15 atoms, 4×4×4 k-mesh, with a search for the band edges over many further k-points): 16 s on 16 vCPUs (AMD EPYC).", "Together these used 17 vCPU-minutes.", "Of these, the runs added for a study of the band edges with spin–orbit coupling (methods run: r²SCAN+SOC) used 4.3 vCPU-minutes.", "A calculation may also rest on runs that weren't added for it."]}}